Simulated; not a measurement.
{"material": "amorphous SiO₂/largely crystalline HfO₂ with an oxide layer of 75% Ce and 25% Al", "family": "dipole layers between amorphous silica and largely crystalline hafnia", "design": {"dopant": "Al", "codopant": "Ce", "share": 75}, "added_cations_1e14_per_cm2": {"Al": 1.81, "Ce": 5.44}, "method": "Learned potentials made this structure. NEP89 quenched the two films, and PET-MAD relaxed them, and then, with every mass set to 25 u, melted the middle of the stack at 5000 K, held it at 3200 K for 4.5 ps, cooled it to 1400 K in 9 ps and then to 100 K, and relaxed it. r²SCAN at 500 eV (PAW, Γ point, dipole correction) then relaxed it for up to 12 steps, towards 0.12 eV/Å. Atoms tagged 0 stayed where the potentials put them, and those tagged 2 moved as one body. The undoped stacks' and crystalline oxides' values were calculated beforehand in the DFT code, with the same PAW files. A threshold shift is the vacuum step of a blank, which is the same stack with a layer of HfO₂, less this stack's.", "check_against_measurements": "This method missed its check: for six elements, differences between mean shifts were 0.32 V off, where 0.25 was allowed and predicting no change gives 0.44. That supports a large change's direction, and not its size. The other quantities are unchecked. Measured with Al alone, in other stacks: +40 mV for each 10¹⁴/cm² (Suarez-Segovia et al., IEEE Electron Device Letters), and +0.12 V for 0.56 nm of its oxide (Zheng et al., IEEE Transactions on Electron Devices, 2022). No measured shift was compared for Ce.", "limits": "There is no silicon channel, gate metal or fixed charge, and the layer was put at the interface by hand. The potentials have no explicit long-range electrostatics. PET-MAD's energies favour large dipoles more than r²SCAN's do, so it probably exaggerates differences between layers. The slab's free faces can set its gap. The melt's height is fixed by an assumed volume for each oxide, which the added thickness mostly repeats.", "note": "This is one small glass. Its step scatters from glass to glass by 0.6 to 1.2 V, depending on the layer, so only the mean of many is a prediction. A state's shares are as the DFT code divides it among the atoms, and another division would give other shares.", "zero_of_the_shifts": "The blank only adds HfO₂ to HfO₂, which should shift nothing, yet its vacuum step lies 0.26 ± 0.05 V from that of the stack with no layer, for an unknown cause. So the zero of these shifts is unsure by about that much, and those from the blank were mostly more negative than the measured ones.", "threshold_shift_of_all_cells_V": {"mean": -0.369, "standard_error": 0.062, "cells": 121, "mean_from_the_stack_with_no_layer": -0.102}, "r2SCAN": {"vacuum_step_hafnia_less_silica_eV": -1.376, "slab_gap_eV": 1.046, "highest_filled_state_shares": {"Si": 0.0, "O": 0.94, "Hf": 0.06, "Al": 0.0, "Ce": 0.0}, "lowest_empty_state_shares": {"Si": 0.0, "O": 0.04, "Hf": 0.0, "Al": 0.0, "Ce": 0.96}, "threshold_shift_V": 0.216, "largest_force_left_eV_per_angstrom": 0.089, "dopants": {"Al": {"effective_coordination_number": 3.97, "oxygen_bond_angstrom": 1.764, "share_of_its_oxygens_on_Si": 0.25, "share_of_its_oxygens_on_Hf": 0.62}, "Ce": {"effective_coordination_number": 4.96, "oxygen_bond_angstrom": 2.226, "share_of_its_oxygens_on_Si": 0.45, "share_of_its_oxygens_on_Hf": 0.59}}, "Si_O_Si_bridges": 41, "oxygens_on_one_Si": 14, "O_O_bonds": 0}, "structure_from_the_learned_potentials": {"cell_angstrom": [10.5, 10.5, 30.0], "elements": "Si Si O O Si O Si O Si Si O O O O O O Si O O Si O O Si O O O O O Si O O O O Si O O Si Si O O Si O Si Si O O Si Si O O O O O O Si O O O O O O O Si O O Si O Si Si O O Si O O O O O O Hf O Hf O O O Hf O O O O O O O Hf O O Hf O O O Hf O Hf Hf Hf Hf O Hf O Hf Hf O Hf O O O O O Hf O O Hf Hf O O Hf Hf O O O O O O O O O Hf Hf O O O Hf O Hf Hf O O O Al O O Ce Ce O O Al Ce O O Ce O O Ce O O O Ce O", "tags": "01010000111000011101111001001111111001100001110001010110001110011110111022211112211121111122122211112122122121122121211221212111121112221121111211111111111111111111111", "positions_angstrom": [[4.026, 0.804, 6.317], [7.838, 3.615, 12.096], [7.85, 9.579, 5.471], [2.309, 1.631, 15.343], [6.425, 9.243, 6.229], [7.815, 1.216, 8.685], [9.622, 6.257, 6.146], [5.628, 2.714, 8.965], [3.516, 8.521, 10.165], [2.538, 2.548, 10.952], [0.891, 5.768, 11.853], [0.784, 2.546, 5.626], [5.471, 4.987, 5.678], [0.204, 5.222, 5.446], [9.85, 6.064, 7.765], [4.578, 7.632, 9.13], [6.814, 1.932, 9.801], [2.513, 9.693, 9.542], [6.724, 6.075, 7.738], [5.946, 6.646, 9.1], [10.324, 4.416, 9.863], [3.488, 3.691, 10.305], [0.195, 4.356, 11.451], [9.876, 7.841, 5.8], [8.093, 5.905, 5.637], [2.347, 7.785, 11.081], [2.8, 4.302, 5.566], [1.184, 4.244, 7.639], [2.424, 0.046, 15.062], [6.14, 0.918, 10.853], [1.386, 6.41, 9.3], [1.908, 1.779, 9.656], [6.739, 4.77, 12.319], [4.677, 3.996, 9.268], [5.424, 5.311, 9.886], [3.598, 0.368, 7.851], [8.024, 10.09, 8.595], [0.995, 6.982, 10.782], [3.717, 5.541, 12.808], [4.524, 2.376, 6.161], [1.084, 0.961, 5.93], [5.212, 10.276, 5.845], [9.383, 9.387, 6.041], [8.389, 8.051, 10.699], [9.341, 4.207, 12.278], [2.96, 9.804, 16.435], [1.238, 4.073, 6.027], [2.177, 0.593, 8.64], [4.113, 4.438, 7.818], [3.384, 9.939, 13.945], [6.049, 7.687, 5.83], [4.596, 8.84, 11.34], [2.629, 0.649, 5.449], [8.327, 9.517, 10.05], [7.74, 8.827, 13.676], [6.734, 9.429, 7.831], [9.28, 9.691, 7.646], [1.032, 0.646, 7.517], [7.707, 3.03, 10.59], [1.274, 3.194, 11.738], [9.962, 7.604, 10.71], [10.432, 10.447, 5.348], [4.257, 4.004, 6.261], [5.824, 1.044, 14.24], [7.235, 7.155, 9.972], [7.412, 1.275, 14.236], [8.059, 1.621, 15.661], [0.467, 5.274, 8.659], [8.462, 6.428, 15.232], [8.831, 7.832, 14.399], [3.347, 1.57, 11.902], [6.55, 6.152, 6.144], [5.468, 9.834, 23.84], [7.934, 8.415, 22.497], [2.918, 9.958, 23.953], [8.185, 10.378, 13.722], [0.196, 1.235, 21.94], [6.537, 6.68, 20.181], [10.483, 4.637, 19.776], [10.441, 9.985, 23.996], [9.77, 1.411, 23.643], [1.064, 6.57, 20.162], [9.399, 9.672, 16.88], [3.401, 4.68, 18.339], [9.537, 4.748, 23.51], [1.725, 4.363, 15.565], [6.384, 8.704, 18.043], [8.674, 5.118, 19.117], [1.237, 3.06, 20.217], [0.169, 4.888, 21.857], [3.029, 6.615, 23.881], [7.958, 4.563, 22.326], [5.18, 8.31, 19.763], [0.533, 3.074, 23.79], [8.402, 6.44, 23.971], [6.689, 10.019, 22.27], [6.643, 10.012, 20.278], [1.177, 8.398, 18.181], [3.915, 2.915, 20.527], [2.691, 5.89, 14.584], [5.497, 1.359, 22.034], [7.465, 6.495, 18.335], [4.173, 8.297, 23.392], [1.863, 3.07, 22.264], [7.944, 10.033, 18.581], [2.686, 8.324, 21.977], [1.574, 10.021, 22.347], [4.567, 4.166, 15.64], [4.225, 1.111, 23.644], [10.5, 8.448, 19.812], [3.892, 1.406, 18.142], [9.595, 8.09, 23.548], [0.342, 6.5, 23.852], [5.394, 5.017, 21.91], [2.763, 4.862, 22.036], [9.376, 10.17, 20.072], [5.75, 1.801, 24.652], [5.165, 1.466, 19.815], [0.167, 8.274, 21.92], [8.62, 3.02, 24.352], [6.899, 6.389, 22.454], [4.655, 4.635, 20.035], [8.008, 0.93, 22.922], [9.235, 2.931, 19.996], [4.292, 4.998, 23.546], [7.914, 3.06, 18.376], [1.408, 10.077, 20.225], [9.09, 1.259, 18.22], [3.878, 6.61, 19.996], [3.449, 3.075, 23.715], [4.129, 10.165, 19.969], [9.84, 3.274, 17.033], [7.041, 5.813, 14.777], [5.521, 6.827, 23.828], [2.703, 1.206, 22.123], [1.656, 6.525, 22.283], [0.039, 1.367, 19.751], [5.382, 8.339, 21.8], [5.981, 4.354, 24.332], [4.521, 6.802, 14.735], [2.697, 10.203, 18.498], [8.518, 7.048, 16.715], [2.495, 6.564, 18.443], [6.81, 2.868, 23.412], [6.711, 1.28, 18.451], [7.768, 2.431, 13.177], [1.347, 7.296, 14.296], [0.188, 4.649, 16.41], [7.172, 4.489, 17.153], [2.656, 6.87, 16.445], [4.794, 8.28, 16.214], [3.218, 3.038, 16.773], [5.623, 6.462, 17.192], [6.216, 8.626, 14.147], [5.966, 5.123, 16.055], [5.502, 6.428, 12.721], [0.742, 5.385, 17.953], [8.744, 7.965, 19.116], [0.398, 8.128, 15.931], [0.838, 10.092, 14.972], [6.214, 3.482, 19.522], [4.857, 0.197, 12.494], [3.744, 8.354, 18.272], [1.177, 1.067, 18.038], [9.813, 5.561, 15.202], [10.089, 1.161, 16.272], [7.755, 8.162, 12.18]]}, "structure_after_r2SCAN": {"cell_angstrom": [10.5, 10.5, 30.0], "elements": "Si Si O O Si O Si O Si Si O O O O O O Si O O Si O O Si O O O O O Si O O O O Si O O Si Si O O Si O Si Si O O Si Si O O O O O O Si O O O O O O O Si O O Si O Si Si O O Si O O O O O O Hf O Hf O O O Hf O O O O O O O Hf O O Hf O O O Hf O Hf Hf Hf Hf O Hf O Hf Hf O Hf O O O O O Hf O O Hf Hf O O Hf Hf O O O O O O O O O Hf Hf O O O Hf O Hf Hf O O O Al O O Ce Ce O O Al Ce O O Ce O O Ce O O O Ce O", "tags": "01010000111000011101111001001111111001100001110001010110001110011110111022211112211121111122122211112122122121122121211221212111121112221121111211111111111111111111111", "positions_angstrom": [[4.026, 0.804, 6.317], [7.904, 3.608, 12.072], [7.85, 9.579, 5.471], [2.584, 1.745, 15.52], [6.425, 9.243, 6.229], [7.815, 1.216, 8.685], [9.622, 6.257, 6.146], [5.628, 2.714, 8.965], [3.564, 8.572, 10.199], [2.572, 2.552, 10.963], [0.918, 5.802, 11.849], [0.784, 2.546, 5.626], [5.471, 4.987, 5.678], [0.204, 5.222, 5.446], [9.85, 6.064, 7.765], [4.646, 7.655, 9.21], [6.84, 1.971, 9.787], [2.521, 9.689, 9.539], [6.724, 6.075, 7.738], [5.986, 6.638, 9.125], [10.345, 4.427, 9.878], [3.506, 3.711, 10.32], [0.242, 4.381, 11.458], [9.876, 7.841, 5.8], [8.093, 5.905, 5.637], [2.415, 7.778, 11.086], [2.8, 4.302, 5.566], [1.184, 4.244, 7.639], [2.786, 0.151, 15.305], [6.21, 0.968, 10.874], [1.425, 6.394, 9.284], [1.946, 1.776, 9.67], [6.792, 4.729, 12.421], [4.685, 4.004, 9.265], [5.464, 5.296, 9.891], [3.598, 0.368, 7.851], [8.024, 10.09, 8.595], [1.059, 6.992, 10.758], [3.85, 5.642, 13.037], [4.524, 2.376, 6.161], [1.084, 0.961, 5.93], [5.212, 10.276, 5.845], [9.383, 9.387, 6.041], [8.453, 8.038, 10.683], [9.385, 4.232, 12.287], [3.538, 10.076, 16.65], [1.238, 4.073, 6.027], [2.177, 0.593, 8.64], [4.113, 4.438, 7.818], [3.623, 10.021, 14.109], [6.049, 7.687, 5.83], [4.605, 8.996, 11.376], [2.629, 0.649, 5.449], [8.315, 9.509, 10.055], [8.001, 8.788, 13.69], [6.734, 9.429, 7.831], [9.28, 9.691, 7.646], [1.032, 0.646, 7.517], [7.723, 3.109, 10.541], [1.307, 3.207, 11.748], [10.032, 7.638, 10.661], [10.432, 10.447, 5.348], [4.257, 4.004, 6.261], [6.162, 0.922, 14.364], [7.292, 7.114, 10.005], [7.728, 1.219, 14.194], [8.558, 1.688, 15.5], [0.467, 5.274, 8.659], [8.707, 6.431, 15.302], [9.092, 7.792, 14.412], [3.401, 1.604, 11.936], [6.55, 6.152, 6.144], [5.831, 10.011, 24.023], [8.296, 8.592, 22.68], [3.281, 10.134, 24.136], [8.486, 10.323, 13.663], [0.553, 1.42, 22.114], [6.934, 6.878, 20.348], [10.826, 4.815, 19.941], [10.804, 10.162, 24.179], [10.132, 1.588, 23.826], [1.44, 6.741, 20.331], [9.622, 9.802, 17.017], [3.672, 4.833, 18.573], [9.899, 4.925, 23.693], [1.983, 4.454, 15.841], [6.753, 8.831, 18.211], [8.996, 5.25, 19.274], [1.578, 3.249, 20.358], [0.517, 5.077, 22.017], [3.392, 6.792, 24.064], [8.32, 4.74, 22.509], [5.552, 8.478, 19.954], [0.896, 3.251, 23.972], [8.765, 6.617, 24.154], [7.052, 10.196, 22.453], [7.01, 10.16, 20.454], [1.544, 8.618, 18.342], [4.251, 3.088, 20.758], [3.023, 5.949, 14.9], [5.86, 1.536, 22.217], [7.812, 6.65, 18.491], [4.535, 8.474, 23.574], [2.225, 3.247, 22.447], [8.291, 10.186, 18.757], [3.048, 8.501, 22.16], [1.937, 10.198, 22.53], [4.736, 4.37, 15.873], [4.587, 1.288, 23.827], [10.872, 8.61, 19.986], [4.225, 1.626, 18.389], [9.958, 8.267, 23.731], [0.705, 6.677, 24.035], [5.762, 5.195, 22.088], [3.126, 5.039, 22.219], [9.737, 10.314, 20.226], [6.113, 1.978, 24.835], [5.524, 1.654, 20.025], [0.522, 8.434, 22.096], [8.983, 3.197, 24.535], [7.261, 6.566, 22.636], [4.987, 4.792, 20.24], [8.371, 1.107, 23.105], [9.578, 3.084, 20.203], [4.655, 5.175, 23.728], [8.258, 3.218, 18.588], [1.766, 10.255, 20.408], [9.428, 1.4, 18.379], [4.256, 6.777, 20.19], [3.812, 3.252, 23.897], [4.494, 10.344, 20.162], [10.174, 3.426, 17.336], [7.27, 5.821, 14.901], [5.884, 7.004, 24.01], [3.065, 1.383, 22.305], [2.019, 6.702, 22.466], [0.386, 1.537, 19.921], [5.743, 8.512, 21.987], [6.344, 4.53, 24.514], [4.847, 6.89, 14.904], [3.075, 10.356, 18.703], [8.77, 7.137, 16.765], [2.871, 6.754, 18.64], [7.173, 3.045, 23.595], [7.051, 1.435, 18.627], [7.866, 2.329, 13.04], [1.544, 7.263, 14.67], [0.437, 4.798, 16.628], [7.451, 4.572, 17.318], [3.109, 7.036, 16.668], [5.166, 8.409, 16.366], [3.418, 3.152, 17.056], [5.954, 6.584, 17.386], [6.522, 8.607, 14.278], [6.223, 5.223, 16.25], [5.676, 6.454, 12.879], [1.004, 5.684, 18.079], [9.168, 8.087, 19.194], [0.524, 8.182, 16.21], [1.229, 10.108, 15.374], [6.539, 3.636, 19.727], [4.985, 0.312, 12.557], [4.104, 8.52, 18.482], [1.547, 1.232, 18.203], [10.011, 5.512, 15.342], [10.448, 1.306, 16.431], [7.891, 8.104, 12.207]]}, "run_times": ["melt and quench of 2 cells with the learned potential PET-MAD, 64 runs (167 atoms): 2,063 to 5,557 s each on 4 vCPUs (AMD EPYC, Intel Xeon).", "r²SCAN relaxation, 128 runs (167 atoms): 404 to 10,695 s each on 16 vCPUs (AMD EPYC, Intel Xeon).", "HSE06 single point, 3 runs (167 atoms): 471 to 1,102 s each on 16 vCPUs (AMD EPYC, Intel Xeon)."]}